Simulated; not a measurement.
{"step": "NiCp(NO)* → Ni(NO)* + (Cp)*", "abbreviations": {"Cp": "cyclopentadienyl, C5H5"}, "face": "NiSi(010)", "about": "Part of a network of reactions for the thermal atomic layer deposition of NiSi on itself. The slab was cut from the crystal at rev-vdW-DF2's lattice (a = 5.156, b = 3.364, c = 5.600 Å), and is 6.7 Å thick, with its lowest 40% of atoms held and Ni and Si outermost. In rev-vdW-DF2 its surface energy is 16% above that of the lowest face that was tried, (111), at chemical potentials midway between those of the film's equilibria with its two neighbouring solids. In rev-vdW-DF2's tests of this slab with Cl, CO and an adatom, a finer k-mesh than the energies' moved an energy of adsorption by up to 0.01 eV (0.9%), a wider cell (where the site was the same) by 0.05 eV (3.9%), and more held layers by 0.03 eV (2.3%), where the percentages are of those energies' mean size. Large adsorbates in the wide cell also shift the top atoms sideways, by up to 0.5 Å, which those tests don't cover. ", "method": "Plane-wave PAW DFT in our DFT code. rev-vdW-DF2 made the structures and vibrations, from starts that learned potentials proposed, and r²SCAN+rVV10, optB88-vdW and RPBE are single points on those structures. optB88-vdW is close kin to rev-vdW-DF2, so their agreement shows little, and RPBE has no dispersion, so it binds large fragments too weakly. A star marks what is adsorbed. Each fragment is alone in its cell on a clean face, where a film that grows is crowded and rough. Energies are electronic, with no zero-point energy unless they say so. The slab is Ni40Si40, with its lowest 32 atoms held, in a cell of 1.16 nm² by 25 Å, with a dipole correction. Its k-mesh is 2×2 shifted for structures and 3×3 shifted for energies, which are extrapolated from a Gaussian smearing of 0.2 eV. Each energy had a search for lower electronic states. rev-vdW-DF2's also tested for a magnet, and the other methods have spin only where it found one. Wavenumbers are with the slab held still, so by the reduced mass the stretch of a bond to one of its atoms is too low, by up to about half where that atom is much the lighter. Reactants and products are each at their lowest found, and apart, from runs that aren't among those timed here. For a metal complex that any cycle doses, a whole silane, H2, O2, O3 and N2O, that is only among the forms in which it lands from the gas. Free molecules and solids were relaxed in rev-vdW-DF2 too, in cells and meshes of their own, and each method has one cutoff for them and the slab. Atoms count as bonded within 1.22 times the sum of their covalent radii plus 0.1 Å, and hollows of different stacking aren't told apart.", "search": "The learned potential PET-MAD began 32 scans, and refined the lowest, which it also tried at 24 other places. Another learned potential climbed from 32 copies of the lowest tops. DFT tried 2 of the lowest paths, and a lower one may exist. Moves between sites and conformers are taken to be faster than the step. One calculator jumped between all these structures, which is the likely cause of any warning on its trajectory's energy.", "known_errors": ["Against 15 barriers of small molecules on Ru, Rh, Ir and NiAl, derived from measurements (three are those of functionals that match molecular beams, one of them RPBE), the mean absolute error was 0.41 eV (46% of the mean size) in rev-vdW-DF2, 0.50 (55%) in r²SCAN+rVV10, 0.35 (39%) in optB88-vdW and 0.16 (18%) in RPBE. On average rev-vdW-DF2 put the 7 from the gas 0.56 eV (77%) too low, the 5 splittings on the surface 0.29 eV (31%) too low and the 3 recombinations 0.28 eV (22%) too high. In rev-vdW-DF2, 29 differences between them of over 0.2 eV (0.87 on average) were 58% off, and 86% had the right sign. So rev-vdW-DF2 missed our pass mark (0.2 eV and 25%, with differences under 50% off and 85% right in sign). RPBE met it. Trends between faces are barely tested. No measured case had a halogen, a precursor or a large ligand, or was on Mo or a silicide.", "In all 26 whole reactions that were checked against tabulated enthalpies (of metal halides, carbonyls and RuO₄), all four methods put the way from the gaseous precursor to the film too far uphill, by a mean 1.6 to 1.9 eV a molecule (47% to 57% of the mean size). Their spread doesn't show this error, and how it's shared among the steps is unknown.", "A random 162 steps were searched again on PET-MAD alone, about three times as hard and from another seed. In rev-vdW-DF2 its top was over 0.1 eV lower (about 14% of a typical barrier) in 24, and that much higher in 11. Only 10 of the lower ones were converged saddles that lead to the products, and those were at most 0.5 eV lower.", "As a test of the program alone, VASP made r²SCAN+rVV10 single points on the same structures for 1099 steps of smaller fragments without spin. Its barriers differed from our DFT code's by a mean 0.004 eV (0.6% of their mean size), and by at most 0.03."], "outcome": "On the lowest proposed path DFT found no saddle, and its products relaxed straight back to the reactants. The path may rise further, so the barrier is a lower bound for it. The top is no stationary point: DFT relaxed it with its reacting coordinates held where PET-MAD's path was highest, and with springs on any other bond within the adsorbate that was about to part.", "top_above_the_reactants_eV": {"rev-vdW-DF2": 0.84, "r²SCAN+rVV10": 0.97, "optB88-vdW": 0.82, "RPBE": 0.96, "range": "0.15 eV, 17% of their mean size (0.15 eV without RPBE)"}, "top_above_the_free_molecule_eV": {"rev-vdW-DF2": -2.0, "r²SCAN+rVV10": -2.35, "optB88-vdW": -2.12, "RPBE": -0.37, "range": "1.98 eV, 116% of their mean size (0.35 eV without RPBE)", "signs": "agree"}, "reaction_energy_eV": {"rev-vdW-DF2": -0.49, "r²SCAN+rVV10": -0.68, "optB88-vdW": -0.34, "RPBE": -0.19, "range": "0.49 eV, 115% of their mean size (0.34 eV without RPBE)", "signs": "agree"}, "rates": {"about": "By transition-state theory, at kT/h over the highest in free energy of the top and the two sides, with no tunnelling, diffusion or count of equivalent paths. Where two fragments meet, a constant is per site, and is to be multiplied by both coverages. The adsorbate's atoms vibrate harmonically on a rigid slab, with imaginary modes and those under 50 cm⁻¹ raised to that, which understates the entropy of what is loosely bound.", "°C": [200, 300, 400], "forward": {"rev-vdW-DF2_zero_point_change_to_the_top_eV": -0.06, "rev-vdW-DF2_prefactor_over_the_top_at_300_°C_per_s": "7.5e+12", "log10_rate_constant_per_s": {"rev-vdW-DF2": [4.6, 6.1, 7.1], "r²SCAN+rVV10": [3.1, 4.9, 6.1], "optB88-vdW": [4.8, 6.2, 7.3], "RPBE": [3.3, 5.0, 6.2], "range": [1.7, 1.3, 1.2], "range_without_RPBE": [1.7, 1.3, 1.2]}}, "backward": {"rev-vdW-DF2_zero_point_change_to_the_top_eV": -0.03, "rev-vdW-DF2_prefactor_over_the_top_at_300_°C_per_s": "4.5e+14", "log10_rate_constant_per_s": {"rev-vdW-DF2": [0.8, 3.3, 5.1], "r²SCAN+rVV10": [-2.7, 0.4, 2.6], "optB88-vdW": [2.6, 4.8, 6.3], "RPBE": [2.7, 4.9, 6.4], "range": [5.4, 4.5, 3.8], "range_without_RPBE": [5.3, 4.4, 3.7]}}, "from_the_gas": {"about": "Of an ideal gas that is trapped at every collision, and then either leaves or takes this step, on 15 sites a nm².", "collisions_per_site_and_s_at_10_Pa": [6500.0, 5900.0, 5500.0], "log10_chance_per_collision": {"rev-vdW-DF2": [0.0, 0.0, 0.0], "r²SCAN+rVV10": [0.0, 0.0, 0.0], "optB88-vdW": [0.0, 0.0, 0.0], "RPBE": [-0.6, -1.2, -1.6], "range": [0.6, 1.2, 1.6], "range_without_RPBE": [0.0, 0.0, 0.0]}}}, "in_rev-vdW-DF2": {"apart": {"NiCp(NO)*": "Ni to 2 Ni and 1 Si; N to 1 Ni and 2 Si; O to 1 Si", "Ni(NO)*": "Ni to 4 Ni and 3 Si; N to 1 Si; O to 1 Si", "(Cp)*": "C to 1 Si (×3); C to 1 Ni (×2)"}, "along_the_path": {"before": {"eV_against_the_top_on_the_structures_mesh": -0.51, "parting_Ni1–C10_Å": 2.15, "bonded": "Ni to 3 Ni and 3 Si; C to 1 Ni (×3); C to 1 Si; N to 1 Si; O to 1 Si"}, "top": {"eV_against_the_top_on_the_structures_mesh": 0.0, "parting_Ni1–C10_Å": 2.12, "bonded": "Ni to 2 Ni and 1 Si; N to 1 Si; O to 1 Si"}}, "at_the_top": {"bonds_to_the_slab_Å": {"Ni1–Si(s)": [2.36], "Ni1–Ni(s)": [2.56, 2.56], "N12–Si(s)": [1.77], "O13–Si(s)": [1.74]}, "own_bonds_Å": {"C2–C4": 1.41, "C4–C6": 1.43, "Ni1–C8": 2.05, "C6–C8": 1.45, "Ni1–C10": 2.12, "C2–C10": 1.42, "C8–C10": 1.43, "Ni1–N12": 1.82, "N12–O13": 1.45}, "bader_charge_e": -1.66, "bader_charges_e": {"Ni1": 0.39, "C2": -0.05, "C4": -0.09, "C6": -0.12, "C8": -0.14, "C10": -0.11, "N12": -0.89, "O13": -0.93}, "work_function_eV": {"clean": 5.01, "with_it": 4.66}, "d_band_centre_of_the_bonded_atoms_when_clean_eV": -1.77, "largest_move_of_a_slab_atom_Å": 0.16, "wavenumbers_cm-1": "73i 32 73 96 119 134 153 182 208 241 338 375 495 573 578 684 695 724 754 764 798 803 829 852 974 979 1025 1041 1086 1233 1292 1312 1389 1401 3076 3101 3116 3128 3140", "structure_Å": "Ni1 0.00 0.00 1.60; C2 1.78 -0.98 3.33; H3 1.86 -2.03 3.62; C4 2.77 -0.22 2.67; H5 3.82 -0.51 2.53; C6 2.23 1.08 2.41; H7 2.80 1.96 2.10; C8 0.93 1.14 3.03; H9 0.38 2.06 3.22; C10 0.66 -0.14 3.60; H11 -0.19 -0.40 4.22; N12 -1.36 -1.15 1.23; O13 -1.29 -2.57 1.48; Si(s) -0.47 1.76 0.10; Ni(s) 1.03 -1.50 -0.21; Ni(s) 1.73 1.02 0.01; Si(s) -2.52 -0.68 -0.03; Si(s) -0.50 -3.17 0.05"}}, "run_times": ["a search for a fragment's poses with the learned potential PET-MAD (93 atoms): 1,223 s on 16 vCPUs (Intel Xeon).", "a search for a step's saddles with the learned potential PET-MAD (93 atoms): 3,012 s on 16 vCPUs (Intel Xeon).", "rev-vdW-DF2 search for a saddle and its ends in our DFT code, with the learned potential PET-MAD choosing the steps (93 atoms): 2,357 s on 16 vCPUs (Intel Xeon).", "rev-vdW-DF2 relaxation of a slab in our DFT code (80 atoms): 40 s on 16 vCPUs (Intel Xeon).", "rev-vdW-DF2 single point on a slab in our DFT code, with a search for lower electronic states, 3 runs (80 to 93 atoms): 38 to 545 s each on 16 vCPUs (AMD EPYC, Intel Xeon).", "r²SCAN+rVV10 single point on a slab in our DFT code, with a search for lower electronic states, 2 runs (80 to 93 atoms): 301 to 477 s each on 16 vCPUs (Intel Xeon).", "optB88-vdW single point on a slab in our DFT code, with a search for lower electronic states, 2 runs (80 to 93 atoms): 35 to 79 s each on 16 vCPUs (AMD EPYC).", "RPBE single point on a slab in our DFT code, with a search for lower electronic states, 2 runs (80 to 93 atoms): 28 to 87 s each on 16 vCPUs (AMD EPYC, Intel Xeon).", "searches for saddles and their ends with a learned potential, and not DFT (93 atoms): 22 s on one shared H100.", "rev-vdW-DF2 force constants of an adsorbate by finite differences in our DFT code, 3 runs (93 atoms): 448 to 996 s each on 16 vCPUs (AMD EPYC, Intel Xeon)."]}